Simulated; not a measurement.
{"material": "NbGe₂ on Ga₂AsSb(110)", "family": "semiconductors under one contact", "design": {"semiconductor": "Ga2AsSb", "face": "(110)", "contact": "NbGe2"}, "name": "NbGe₂ on Ga₂AsSb(110)", "semiconductor": "Ga2AsSb", "semiconductor_face": "(110)", "contact": "NbGe2", "contact_structure": "CrSi₂ type", "contact_space_group": "P6_222", "spin": "none, so any magnetic order is left out", "terminating_element": null, "segregated_element": null, "method": "Periodic cells of alternating semiconductor and contact, each with two interfaces and its own orientation of the contact, which takes the strain. The learned potential PET-MAD chose each cell's endings and arrangement. Our DFT code then relaxed all but the semiconductor's middle in r²SCAN (PAW, 480 eV). A barrier joins r²SCAN's Fermi level to the bulk's HSE06 band edges through the electrostatic potential in that middle, with spin–orbit coupling in the valence edge. It and the interface energy are means of the cell's two interfaces. The interface energy is against the bulk semiconductor and the strained contact, whose strain energy is the learned potential's, at the chemical potentials given, which are in the middle of any range that is left free, and against the pure element for any added atoms. That with no reservoir has each cell at the potentials that favour it least, of those that the two crystals allow with the difference between the two mixed elements held as given. A relaxation has settled once its forces are under 0.12 eV/Å and the next step promises under 0.03 eV, or once they are under 0.35 eV/Å and two steps have gained under 0.03 eV.", "check_against_measurements": {"summary": "The calculated electron barriers were compared with 84 published values, for cleanly laid metals and a few silicides on 16 semiconductors, and their difference between two semiconductors under one contact was 0.42 eV off (root mean square), or 0.38 eV without two partly finished cases. Diamond, SiC, GaN and ZnO were then set aside, as their barriers had been 0.6 to 1.2 eV off in separate checks of changing the contact, and on the other eleven it was 0.30 eV off, against 0.58 eV for predicting none, with barriers that were 0.16 eV too low on average, and nearly 0.4 eV on ZnS, ZnTe and CdTe. The difference between two contacts on one III–V crystal was worse than predicting none, and so was that between two nitrides or other such compounds on Si or Ge. On Ge, counting a later comparison, six of the seven contacts that were calculated under 0.35 eV measure 0.49 to 0.60. The ordered alloys, InAs, GaSb, AlSb, AlP, BP, BAs, BeTe, CdSe, the polar faces of CdS, compound contacts on any of these but Si and Ge, hole barriers, interface energies and the effect of changing the face are unchecked.", "properties": {"electron barrier": {"bar": "missed, with an error in a change of 0.42 eV, against a bar of 0.40 and 1.50 for predicting no change, once two partly finished cases are counted", "least_change_taken_as_resolved": "0.45 eV"}}, "failed": {"a barrier's change between two contacts on one III–V crystal": "an error in a change of 0.22 eV, against a bar of 0.40 and 0.17 for predicting no change", "a barrier's change between two nitrides or other such compounds on Si or Ge": "an error in a change of 0.36 eV, against a bar of 0.40 and 0.26 for predicting no change"}}, "notes": ["with one cell, the barrier is that of the arrangement found, and another search could give a different one", "arsenic's chemical potential is against its layers as r²SCAN relaxed them, which lie much further apart than in grey arsenic", "every interface is clean and at 0 K; the search lets the outer 3 to 4 Å of each crystal mix, which for a reactive metal can take up most or all of the contact, as that may be only 11 Å thick", "the search is short and can miss the lowest arrangement, and the barriers have no image lowering or band bending", "the k-mesh is shifted to leave out the zone's centre, so states at a band's very edge aren't sampled; a negative barrier means that the Fermi level lies in the band, and its size is rough", "VASP supplied the band edges' small steps from the k-mesh to the true extrema, and the spin–orbit shift", "the two mixed elements' chemical potentials differ as the energies of formation of GaAs and GaSb do, or as nearly as the contact allows", "Ga₂AsSb is an ordered crystal, which stands for the alloy with equal parts", "a parent compound's calculated gap is 0.2 to 0.4 eV too narrow, so this crystal's is probably narrower than the real alloy's"], "electron_barrier_eV": 0.24, "hole_barrier_eV": 0.17, "hse06_band_gap_eV": 0.41, "interface_energy_J_per_m2": 0.91, "interface_energy_with_no_reservoir_J_per_m2": 1.09, "values_are": "means over the cells", "cells_without_a_result": 0, "barrier_standard_error_eV": 0.14, "barrier_standard_error_is": "from the 0.14 eV by which such a contact's cells usually scatter", "chemical_potentials_against_the_elements_eV": {"Ga": -0.2, "As": -0.63, "Sb": -0.2, "Nb": -0.49, "Ge": -0.25}, "cells": [{"contact_face": "(10-10)", "contact_strains_percent": [0.6, -3.2], "area_angstrom2": 98.6, "formula": "As28Ga57Ge58Nb33Sb28", "electron_barrier_eV": 0.24, "hole_barrier_eV": 0.17, "interface_energy_J_per_m2": 0.91, "k_mesh": [4, 2, 1], "largest_force_eV_per_angstrom": 0.074, "relaxation_settled": true, "thickest_mixed_layer_angstrom": 0.0, "contact_atoms": 91, "contact_atoms_over_3.6_angstrom_from_the_semiconductors": 59, "structure_from_the_learned_potential": {"lattice_angstrom": [[8.351, 0.0, 0.0], [0.0, 11.811, 0.0], [2.018, 2.953, 44.384]], "species": ["Nb", "Nb", "Nb", "Ge", "Ge", "Ge", "Ge", "Ge", "Ge", "Ge", "Ge", "Ge", "Nb", "Nb", "Nb", "Nb", "Nb", "Nb", "Ge", "Ge", "Ga", "Ga", "As", "Ga", "As", "As", "Ga", "As", "Ga", "Sb", "Ga", "Ga", "Sb", "Ga", "Ga", "Sb", "Sb", "As", "As", "Ga", "Ga", "As", "As", "Ga", "Ga", "Ga", "Ga", "Ga", "Ga", "Sb", "Sb", "Sb", "Sb", "As", "Ga", "As", "Ga", "As", "Ga", "As", "Ga", "Ga", "Sb", "Ga", "Sb", "Ga", "Sb", "Ga", "Sb", "As", "Ga", "As", "Ga", "As", "Ga", "As", "Ga", "Ga", "Sb", "Ga", "Sb", "Ga", "Sb", "Ga", "Sb", "As", "Ga", "As", "Ga", "As", "Ga", "As", "Ga", "Ga", "Sb", "Ga", "Sb", "Ga", "Sb", "Ga", "Sb", "As", "As", "As", "As", "Ga", "Ga", "Ga", "Ga", "Ga", "Ga", "Sb", "Sb", "Ga", "Ga", "Sb", "Sb", "As", "As", "Ga", "Ga", "Ga", "Ga", "As", "As", "Ga", "Ga", "Sb", "Sb", "Sb", "Sb", "Ga", "Ga", "Ge", "Ge", "Nb", "Nb", "Nb", "Nb", "Nb", "Nb", "Ge", "Ge", "Ge", "Ge", "Ge", "Ge", "Ge", "Ge", "Ge", "Nb", "Nb", "Nb", "Ge", "Ge", "Ge", "Ge", "Ge", "Ge", "Ge", "Ge", "Ge", "Nb", "Nb", "Nb", "Nb", "Nb", "Nb", "Ge", "Ge", "Ge", "Ge", "Ge", "Ge", "Ge", "Ge", "Ge", "Nb", "Nb", "Nb", "Ge", "Ge", "Ge", "Ge", "Ge", "Ge", "Ge", "Ge", "Ge", "Nb", "Nb", "Nb", "Nb", "Nb", "Nb", "Ge", "Ge", "Ge", "Ge", "Ge", "Ge", "Ge", "Ge", "Ge"], "cartesian_positions_angstrom": [[3.279, 9.684, -17.909], [6.091, 5.733, -17.894], [0.541, 1.818, -17.844], [7.74, 11.299, -17.209], [4.44, 11.988, -17.166], [2.151, 7.402, -17.079], [7.147, 8.055, -17.08], [4.955, 3.442, -16.999], [1.641, 4.087, -16.865], [1.939, 11.612, -16.494], [7.457, 3.742, -16.389], [4.565, 7.923, -16.027], [3.581, 5.492, -15.74], [0.654, 9.373, -15.759], [6.346, 1.337, -15.711], [0.227, 6.108, -15.689], [5.912, 10.158, -15.704], [3.144, 2.09, -15.652], [6.031, 5.942, -15.144], [0.574, 1.528, -15.02], [3.171, 9.856, -14.881], [2.071, 7.493, -14.19], [4.369, 11.954, -14.106], [7.121, 8.12, -14.128], [7.896, 11.1, -14.038], [4.075, 4.138, -13.553], [6.417, 3.03, -13.611], [0.03, 4.63, -13.396], [1.848, 3.04, -13.307], [6.286, 7.307, -11.639], [4.202, 11.998, -11.525], [8.173, 11.699, -11.517], [2.173, 7.318, -11.531], [4.177, 5.646, -11.457], [0.051, 5.825, -11.27], [6.298, 1.673, -11.356], [1.937, 1.422, -11.31], [4.206, 10.387, -9.539], [8.319, 10.268, -9.481], [6.227, 8.913, -9.532], [2.135, 9.003, -9.511], [4.179, 4.404, -9.308], [0.024, 4.455, -9.236], [2.07, 3.051, -9.278], [6.295, 3.119, -9.235], [-0.0, 11.654, -7.347], [4.188, 11.667, -7.35], [4.162, 5.834, -7.283], [0.007, 5.878, -7.243], [2.1, 7.447, -7.354], [6.244, 7.417, -7.349], [2.092, 1.418, -7.261], [6.274, 1.428, -7.267], [0.0, 10.334, -5.22], [6.264, 8.96, -5.22], [0.0, 4.429, -5.22], [6.264, 3.055, -5.22], [4.176, 10.334, -5.22], [2.088, 8.96, -5.22], [4.176, 4.429, -5.22], [2.088, 3.055, -5.22], [0.0, 11.708, -3.132], [6.264, 7.381, -3.132], [0.0, 5.803, -3.132], [6.264, 1.476, -3.132], [4.176, 11.708, -3.132], [2.088, 7.381, -3.132], [4.176, 5.803, -3.132], [2.088, 1.476, -3.132], [0.0, 10.334, -1.044], [6.264, 8.96, -1.044], [0.0, 4.429, -1.044], [6.264, 3.055, -1.044], [4.176, 10.334, -1.044], [2.088, 8.96, -1.044], [4.176, 4.429, -1.044], [2.088, 3.055, -1.044], [0.0, 11.708, 1.044], [6.264, 7.381, 1.044], [0.0, 5.803, 1.044], [6.264, 1.476, 1.044], [4.176, 11.708, 1.044], [2.088, 7.381, 1.044], [4.176, 5.803, 1.044], [2.088, 1.476, 1.044], [0.0, 10.334, 3.132], [6.264, 8.96, 3.132], [0.0, 4.429, 3.132], [6.264, 3.055, 3.132], [4.176, 10.334, 3.132], [2.088, 8.96, 3.132], [4.176, 4.429, 3.132], [2.088, 3.055, 3.132], [0.0, 11.708, 5.22], [6.264, 7.381, 5.22], [0.0, 5.803, 5.22], [6.264, 1.476, 5.22], [4.176, 11.708, 5.22], [2.088, 7.381, 5.22], [4.176, 5.803, 5.22], [2.088, 1.476, 5.22], [4.178, 10.29, 7.255], [0.005, 10.291, 7.271], [0.002, 4.475, 7.335], [4.157, 4.451, 7.334], [6.265, 3.11, 7.271], [2.068, 3.08, 7.293], [6.269, 8.914, 7.34], [2.092, 8.909, 7.348], [4.175, 11.782, 9.206], [8.316, 11.725, 9.279], [6.265, 1.506, 9.301], [2.07, 1.484, 9.35], [0.031, 5.787, 9.51], [4.167, 5.743, 9.509], [6.249, 7.311, 9.459], [2.107, 7.379, 9.517], [4.142, 10.506, 11.272], [8.21, 10.332, 11.314], [6.313, 3.036, 11.396], [6.092, 9.02, 11.412], [2.056, 9.189, 11.424], [2.113, 2.998, 11.493], [0.055, 4.377, 11.573], [4.245, 4.388, 11.625], [8.138, 11.608, 13.388], [4.282, 11.616, 13.507], [6.248, 1.599, 13.551], [2.059, 1.248, 13.553], [5.614, 8.27, 13.953], [2.258, 8.768, 14.02], [5.002, 4.936, 14.143], [8.303, 4.637, 14.16], [2.489, 4.853, 15.003], [8.116, 8.637, 15.146], [0.945, 10.942, 15.736], [4.124, 10.146, 15.752], [3.712, 7.073, 15.808], [6.558, 3.262, 15.79], [6.891, 6.382, 15.836], [1.378, 2.614, 15.83], [4.007, 2.783, 16.178], [6.644, 10.796, 16.216], [1.137, 6.686, 16.454], [2.873, 0.541, 16.899], [7.81, 1.15, 16.928], [5.056, 5.045, 17.181], [5.566, 8.41, 17.208], [2.283, 8.989, 17.217], [8.343, 4.496, 17.243], [2.54, 4.772, 17.948], [5.322, 0.834, 17.91], [8.097, 8.702, 17.946], [3.696, 7.085, 18.615], [6.483, 3.129, 18.597], [0.909, 11.074, 18.509], [6.93, 6.382, 18.616], [1.4, 2.401, 18.555], [4.154, 10.341, 18.58], [6.731, 10.69, 19.199], [1.141, 6.738, 19.291], [3.921, 2.783, 19.223], [5.538, 8.373, 20.085], [8.322, 4.428, 20.086], [2.745, 0.48, 20.065], [2.315, 9.048, 20.074], [5.094, 5.1, 20.096], [7.891, 1.176, 20.067], [8.098, 8.714, 20.802], [2.536, 4.757, 20.807], [5.317, 0.822, 20.771], [4.153, 10.363, 21.508], [6.931, 6.43, 21.526], [1.374, 2.49, 21.5], [3.704, 7.041, 21.532], [6.482, 3.099, 21.512], [0.91, 10.975, 21.501], [6.704, 10.672, 22.224], [1.139, 6.734, 22.23], [3.928, 2.8, 22.219], [2.286, 9.044, 22.925], [5.08, 5.113, 22.934], [7.855, 1.176, 22.906], [5.564, 8.361, 22.94], [8.349, 4.419, 22.927], [2.773, 0.478, 22.906], [5.32, 0.827, 23.626], [8.104, 8.696, 23.633], [2.539, 4.77, 23.639], [4.133, 10.333, 24.369], [6.93, 6.395, 24.394], [1.352, 2.458, 24.363], [0.911, 11.001, 24.361], [3.721, 7.076, 24.386], [6.493, 3.142, 24.373], [6.692, 10.648, 25.173], [1.161, 6.739, 25.198], [3.924, 2.8, 25.14], [2.725, 0.494, 25.826], [5.525, 8.381, 25.892], [8.326, 4.463, 25.85], [2.335, 9.011, 25.872], [5.11, 5.111, 25.885], [7.866, 1.118, 25.835]]}, "structure_relaxed_in_r2scan": {"lattice_angstrom": [[8.351, 0.0, 0.0], [0.0, 11.811, 0.0], [1.999, 2.983, 44.386]], "species": ["Nb", "Nb", "Nb", "Ge", "Ge", "Ge", "Ge", "Ge", "Ge", "Ge", "Ge", "Ge", "Nb", "Nb", "Nb", "Nb", "Nb", "Nb", "Ge", "Ge", "Ga", "Ga", "As", "Ga", "As", "As", "Ga", "As", "Ga", "Sb", "Ga", "Ga", "Sb", "Ga", "Ga", "Sb", "Sb", "As", "As", "Ga", "Ga", "As", "As", "Ga", "Ga", "Ga", "Ga", "Ga", "Ga", "Sb", "Sb", "Sb", "Sb", "As", "Ga", "As", "Ga", "As", "Ga", "As", "Ga", "Ga", "Sb", "Ga", "Sb", "Ga", "Sb", "Ga", "Sb", "As", "Ga", "As", "Ga", "As", "Ga", "As", "Ga", "Ga", "Sb", "Ga", "Sb", "Ga", "Sb", "Ga", "Sb", "As", "Ga", "As", "Ga", "As", "Ga", "As", "Ga", "Ga", "Sb", "Ga", "Sb", "Ga", "Sb", "Ga", "Sb", "As", "As", "As", "As", "Ga", "Ga", "Ga", "Ga", "Ga", "Ga", "Sb", "Sb", "Ga", "Ga", "Sb", "Sb", "As", "As", "Ga", "Ga", "Ga", "Ga", "As", "As", "Ga", "Ga", "Sb", "Sb", "Sb", "Sb", "Ga", "Ga", "Ge", "Ge", "Nb", "Nb", "Nb", "Nb", "Nb", "Nb", "Ge", "Ge", "Ge", "Ge", "Ge", "Ge", "Ge", "Ge", "Ge", "Nb", "Nb", "Nb", "Ge", "Ge", "Ge", "Ge", "Ge", "Ge", "Ge", "Ge", "Ge", "Nb", "Nb", "Nb", "Nb", "Nb", "Nb", "Ge", "Ge", "Ge", "Ge", "Ge", "Ge", "Ge", "Ge", "Ge", "Nb", "Nb", "Nb", "Ge", "Ge", "Ge", "Ge", "Ge", "Ge", "Ge", "Ge", "Ge", "Nb", "Nb", "Nb", "Nb", "Nb", "Nb", "Ge", "Ge", "Ge", "Ge", "Ge", "Ge", "Ge", "Ge", "Ge"], "cartesian_positions_angstrom": [[3.318, 9.65, -17.913], [6.103, 5.697, -17.852], [0.56, 1.812, -17.86], [7.786, 11.29, -17.198], [4.454, 11.946, -17.135], [2.164, 7.369, -17.108], [7.152, 8.053, -17.111], [4.978, 3.399, -17.002], [1.651, 4.093, -16.882], [1.976, 11.569, -16.465], [7.482, 3.721, -16.432], [4.586, 7.936, -16.104], [3.598, 5.482, -15.747], [0.682, 9.305, -15.776], [6.358, 1.31, -15.723], [0.226, 6.151, -15.722], [6.002, 10.152, -15.674], [3.159, 2.091, -15.64], [6.014, 6.009, -15.094], [0.588, 1.532, -15.026], [3.202, 9.81, -14.828], [2.093, 7.443, -14.17], [4.376, 11.912, -14.097], [7.121, 8.153, -14.075], [7.948, 11.103, -14.061], [4.011, 4.122, -13.547], [6.393, 2.989, -13.611], [-0.06, 4.664, -13.403], [1.769, 3.048, -13.299], [6.262, 7.336, -11.655], [4.187, 11.983, -11.536], [8.167, 11.709, -11.531], [2.16, 7.32, -11.542], [4.168, 5.651, -11.442], [0.024, 5.848, -11.253], [6.279, 1.669, -11.348], [1.924, 1.428, -11.307], [4.184, 10.397, -9.535], [8.298, 10.266, -9.499], [6.196, 8.923, -9.532], [2.119, 9.011, -9.522], [4.178, 4.403, -9.301], [0.021, 4.457, -9.232], [2.068, 3.058, -9.272], [6.296, 3.124, -9.226], [-0.007, 11.653, -7.357], [4.181, 11.672, -7.347], [4.151, 5.842, -7.277], [0.003, 5.882, -7.239], [2.09, 7.456, -7.364], [6.235, 7.417, -7.355], [2.086, 1.419, -7.262], [6.269, 1.428, -7.266], [0.0, 10.334, -5.22], [6.264, 8.96, -5.22], [0.0, 4.429, -5.22], [6.264, 3.055, -5.22], [4.176, 10.334, -5.22], [2.088, 8.96, -5.22], [4.176, 4.429, -5.22], [2.088, 3.055, -5.22], [0.0, 11.708, -3.132], [6.264, 7.381, -3.132], [0.0, 5.803, -3.132], [6.264, 1.476, -3.132], [4.176, 11.708, -3.132], [2.088, 7.381, -3.132], [4.176, 5.803, -3.132], [2.088, 1.476, -3.132], [0.0, 10.334, -1.044], [6.264, 8.96, -1.044], [0.0, 4.429, -1.044], [6.264, 3.055, -1.044], [4.176, 10.334, -1.044], [2.088, 8.96, -1.044], [4.176, 4.429, -1.044], [2.088, 3.055, -1.044], [0.0, 11.708, 1.044], [6.264, 7.381, 1.044], [0.0, 5.803, 1.044], [6.264, 1.476, 1.044], [4.176, 11.708, 1.044], [2.088, 7.381, 1.044], [4.176, 5.803, 1.044], [2.088, 1.476, 1.044], [0.0, 10.334, 3.132], [6.264, 8.96, 3.132], [0.0, 4.429, 3.132], [6.264, 3.055, 3.132], [4.176, 10.334, 3.132], [2.088, 8.96, 3.132], [4.176, 4.429, 3.132], [2.088, 3.055, 3.132], [0.0, 11.708, 5.22], [6.264, 7.381, 5.22], [0.0, 5.803, 5.22], [6.264, 1.476, 5.22], [4.176, 11.708, 5.22], [2.088, 7.381, 5.22], [4.176, 5.803, 5.22], [2.088, 1.476, 5.22], [4.182, 10.295, 7.252], [0.011, 10.291, 7.272], [0.003, 4.474, 7.332], [4.156, 4.444, 7.331], [6.268, 3.11, 7.273], [2.066, 3.081, 7.297], [6.27, 8.914, 7.346], [2.1, 8.908, 7.355], [4.182, 11.794, 9.196], [8.326, 11.731, 9.273], [6.278, 1.511, 9.308], [2.074, 1.491, 9.367], [0.041, 5.779, 9.5], [4.17, 5.722, 9.509], [6.252, 7.291, 9.456], [2.118, 7.361, 9.517], [4.137, 10.495, 11.244], [8.216, 10.329, 11.296], [6.348, 3.014, 11.425], [6.103, 9.017, 11.39], [2.048, 9.161, 11.427], [2.106, 3.012, 11.507], [0.062, 4.409, 11.602], [4.268, 4.374, 11.647], [8.124, 11.581, 13.389], [4.259, 11.602, 13.465], [6.231, 1.557, 13.58], [2.031, 1.234, 13.582], [5.592, 8.318, 13.955], [2.232, 8.744, 14.037], [4.956, 4.981, 14.116], [8.362, 4.644, 14.182], [2.52, 4.822, 15.029], [8.067, 8.689, 15.084], [0.989, 10.934, 15.767], [4.07, 10.161, 15.754], [3.737, 7.088, 15.813], [6.608, 3.293, 15.781], [6.844, 6.356, 15.843], [1.357, 2.623, 15.872], [4.023, 2.78, 16.276], [6.623, 10.782, 16.31], [1.122, 6.663, 16.339], [2.854, 0.553, 16.965], [7.824, 1.144, 16.946], [5.054, 5.048, 17.19], [5.543, 8.424, 17.2], [2.287, 8.948, 17.217], [8.336, 4.538, 17.252], [2.532, 4.748, 17.924], [5.331, 0.837, 17.922], [8.091, 8.725, 17.875], [3.7, 7.075, 18.604], [6.498, 3.144, 18.586], [0.92, 11.074, 18.516], [6.923, 6.395, 18.6], [1.373, 2.395, 18.552], [4.143, 10.34, 18.583], [6.717, 10.673, 19.211], [1.139, 6.742, 19.286], [3.934, 2.8, 19.24], [5.542, 8.366, 20.081], [8.328, 4.433, 20.085], [2.767, 0.492, 20.052], [2.311, 9.044, 20.065], [5.1, 5.106, 20.099], [7.866, 1.162, 20.059], [8.1, 8.714, 20.779], [2.541, 4.766, 20.793], [5.317, 0.828, 20.786], [4.149, 10.358, 21.512], [6.926, 6.435, 21.537], [1.363, 2.487, 21.497], [3.714, 7.046, 21.538], [6.488, 3.109, 21.516], [0.922, 10.982, 21.493], [6.712, 10.675, 22.212], [1.144, 6.738, 22.226], [3.927, 2.796, 22.208], [2.285, 9.057, 22.928], [5.078, 5.113, 22.946], [7.86, 1.179, 22.915], [5.562, 8.358, 22.94], [8.345, 4.42, 22.932], [2.775, 0.475, 22.904], [5.325, 0.829, 23.625], [8.097, 8.709, 23.637], [2.536, 4.767, 23.626], [4.15, 10.337, 24.377], [6.924, 6.417, 24.408], [1.365, 2.464, 24.365], [0.917, 11.01, 24.366], [3.711, 7.069, 24.398], [6.488, 3.14, 24.39], [6.706, 10.661, 25.168], [1.152, 6.738, 25.165], [3.928, 2.809, 25.14], [2.745, 0.487, 25.838], [5.512, 8.372, 25.91], [8.317, 4.463, 25.871], [2.335, 9.02, 25.882], [5.11, 5.125, 25.91], [7.887, 1.156, 25.849]]}}], "notes_on_the_results": {"notes": ["the search could add or remove atoms at the chemical potentials given, as if from a reservoir, and the interface energy includes what that gained; had the two crystals been their only source, with pure elements left over or the alloy's proportions shifted, the same cells would give 1.09 J/m², or less if those elements reacted in turn"]}, "run_times": ["structure search with the learned potential PET-MAD, 3 runs (140 to 224 atoms): 786 to 1,514 s each on 16 vCPUs (AMD EPYC, Intel Xeon).", "r²SCAN relaxation in our DFT code (204 atoms): 301 s on 60 vCPUs (AMD EPYC).", "r²SCAN single point in our DFT code (204 atoms): 658 s on 60 vCPUs (AMD EPYC)."]}